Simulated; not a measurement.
{"material": "ScH₂ on diamond(001)", "family": "contacts to diamond", "design": {"semiconductor": "diamond", "face": "(001)", "contact": "ScH2", "termination": null}, "name": "ScH₂ on diamond(001)", "semiconductor": "diamond", "semiconductor_face": "(001)", "contact": "ScH2", "contact_structure": "relaxed from COD 9009038", "contact_space_group": "Fm-3m", "spin": "none, so any magnetic order is left out", "terminating_element": null, "segregated_element": null, "method": "Periodic cells of alternating semiconductor and contact, each with two interfaces and its own orientation of the contact, which takes the strain. The learned potential PET-MAD chose each cell's endings and arrangement. Our DFT code then relaxed all but the semiconductor's middle in r²SCAN (PAW, 480 eV). A barrier joins r²SCAN's Fermi level to the bulk's HSE06 band edges through the electrostatic potential in that middle, with spin–orbit coupling in the valence edge. It and the interface energy are means of the cell's two interfaces. The interface energy is against the bulk semiconductor and the strained contact, whose strain energy is the learned potential's, at the chemical potentials given, which are in the middle of any range that is left free, and against the pure element for any added atoms. That with no reservoir has each cell at the potentials that favour it least, of those that the two crystals allow. A relaxation has settled once its forces are under 0.12 eV/Å and the next step promises under 0.03 eV, or once they are under 0.35 eV/Å and two steps have gained under 0.03 eV.", "check_against_measurements": {"summary": "This method failed its comparison with measurements on such contacts. Against published hole barriers of 38 contacts on bare or terminated diamond, it was 0.62 eV off (root mean square), and 0.31 eV too high on average. The difference between two contacts or terminations was 0.66 eV off, which ties with the 0.67 eV of predicting none. Compounds and interface energies are unchecked. That comparison came before terminated faces were made to keep their order, and a rerun of most of those cases was no better. The calculated gap is 5.30 eV, against a measured 5.47 (as quoted by Baumann and Nemanich, Journal of Applied Physics 83, 2072, 1998). So these values are this method's, and aren't known to be a real contact's.", "properties": {}}, "notes": ["every interface is clean and at 0 K; the search lets the outer 3 to 4 Å of each crystal mix, which for a reactive metal can take up most or all of the contact, as that may be only 11 Å thick", "the search is short and can miss the lowest arrangement, and the barriers have no image lowering or band bending", "the k-mesh is shifted to leave out the zone's centre, so states at a band's very edge aren't sampled; a negative barrier means that the Fermi level lies in the band, and its size is rough", "VASP supplied the band edges' small steps from the k-mesh to the true extrema, and the spin–orbit shift"], "electron_barrier_eV": 3.97, "hole_barrier_eV": 1.32, "hse06_band_gap_eV": 5.3, "interface_energy_J_per_m2": 3.08, "interface_energy_with_no_reservoir_J_per_m2": 3.57, "values_are": "means over the cells", "cells_without_a_result": 0, "barrier_standard_error_eV": 0.22, "barrier_standard_error_is": "from these cells' scatter", "chemical_potentials_against_the_elements_eV": {"C": 0.0, "Sc": -1.14, "H": -0.57}, "cells": [{"contact_face": "(100)", "contact_strains_percent": [5.7, 5.7], "area_angstrom2": 25.4, "formula": "C88H20Sc12", "electron_barrier_eV": 4.26, "hole_barrier_eV": 1.03, "interface_energy_J_per_m2": 2.72, "k_mesh": [6, 6, 1], "largest_force_eV_per_angstrom": 0.235, "relaxation_settled": true, "thickest_mixed_layer_angstrom": 0.0, "contact_atoms": 32, "contact_atoms_over_3.6_angstrom_from_the_semiconductors": 20, "structure_from_the_learned_potential": {"lattice_angstrom": [[5.035, 0.0, 0.0], [0.0, 5.035, 0.0], [0.008, -1.277, 33.587]], "species": ["Sc", "Sc", "H", "H", "H", "H", "Sc", "Sc", "C", "C", "C", "C", "C", "C", "C", "C", "C", "C", "C", "C", "C", "C", "C", "C", "C", "C", "C", "C", "C", "C", "C", "C", "C", "C", "C", "C", "C", "C", "C", "C", "C", "C", "C", "C", "C", "C", "C", "C", "C", "C", "C", "C", "C", "C", "C", "C", "C", "C", "C", "C", "C", "C", "C", "C", "C", "C", "C", "C", "C", "C", "C", "C", "C", "C", "C", "C", "C", "C", "C", "C", "C", "C", "C", "C", "C", "C", "C", "C", "C", "C", "C", "C", "C", "C", "C", "C", "Sc", "Sc", "H", "H", "H", "H", "Sc", "Sc", "H", "H", "H", "H", "Sc", "Sc", "H", "H", "H", "H", "Sc", "Sc", "H", "H", "H", "H"], "cartesian_positions_angstrom": [[2.517, 2.52, -12.833], [-0.0, 5.038, -12.827], [3.804, 1.274, -11.67], [1.232, 1.277, -11.666], [1.233, 3.759, -11.67], [3.804, 3.761, -11.671], [2.524, -0.002, -10.499], [0.008, 2.52, -10.242], [1.644, 3.765, -8.857], [3.386, 1.272, -8.857], [3.387, 3.764, -8.855], [1.648, 1.271, -8.861], [1.349, 2.517, -8.029], [3.689, 2.516, -8.025], [1.345, 5.04, -8.025], [3.69, 5.038, -8.029], [5.032, 5.036, -7.208], [5.039, 2.521, -7.186], [2.521, 0.001, -7.037], [2.518, 2.522, -7.024], [5.037, 1.259, -6.278], [0.001, 3.78, -6.273], [2.517, 1.256, -6.185], [2.518, 3.784, -6.179], [1.25, 1.258, -5.337], [3.788, 3.78, -5.333], [3.786, 1.259, -5.34], [1.25, 3.781, -5.332], [3.789, 2.517, -4.451], [1.247, 2.518, -4.448], [3.79, 0.004, -4.448], [1.245, 0.004, -4.443], [2.518, 2.518, -3.561], [2.518, 0.0, -3.561], [0.0, 2.518, -3.561], [0.0, 0.0, -3.561], [2.518, 3.777, -2.67], [2.518, 1.259, -2.67], [0.0, 3.777, -2.67], [0.0, 1.259, -2.67], [3.777, 1.259, -1.78], [3.777, 3.777, -1.78], [1.259, 1.259, -1.78], [1.259, 3.777, -1.78], [3.777, 2.518, -0.89], [3.777, 5.036, -0.89], [1.259, 2.518, -0.89], [1.259, 5.036, -0.89], [0.0, 0.0, 0.0], [0.0, 2.518, 0.0], [2.518, 0.0, 0.0], [2.518, 2.518, 0.0], [0.0, 1.259, 0.89], [0.0, 3.777, 0.89], [2.518, 1.259, 0.89], [2.518, 3.777, 0.89], [1.259, 3.777, 1.78], [1.259, 1.259, 1.78], [3.777, 3.777, 1.78], [3.777, 1.259, 1.78], [1.259, 0.0, 2.67], [1.259, 2.518, 2.67], [3.777, 0.0, 2.67], [3.777, 2.518, 2.67], [2.518, 2.518, 3.561], [2.518, 0.0, 3.561], [5.036, 2.518, 3.561], [5.036, 0.0, 3.561], [5.034, 3.776, 4.446], [0.0, 1.259, 4.443], [2.513, 1.26, 4.453], [2.517, 3.776, 4.451], [1.247, 3.775, 5.334], [1.243, 1.26, 5.336], [3.786, 3.775, 5.336], [3.788, 1.258, 5.332], [3.789, 2.516, 6.225], [1.243, 5.034, 6.224], [1.245, 2.518, 6.225], [3.787, -0.001, 6.226], [2.517, 2.52, 7.072], [2.514, 0.008, 7.069], [5.034, 2.511, 7.167], [5.033, 5.03, 7.164], [2.511, 1.263, 7.924], [2.516, 3.783, 7.916], [5.029, 3.773, 8.076], [5.033, 1.252, 8.091], [1.338, 1.261, 8.919], [3.687, 1.254, 8.913], [3.681, 3.775, 8.921], [1.343, 3.776, 8.916], [1.646, 5.022, 9.743], [3.389, 2.524, 9.746], [1.648, 2.531, 9.745], [3.387, 5.022, 9.747], [0.009, 3.771, 11.137], [2.522, 1.255, 11.389], [3.808, 5.012, 12.558], [1.234, 5.01, 12.56], [1.237, 2.529, 12.56], [3.804, 2.526, 12.562], [0.004, 1.253, 13.714], [2.522, 3.771, 13.721], [1.26, 5.02, 14.881], [3.786, 2.513, 14.882], [1.258, 2.514, 14.883], [3.784, 5.021, 14.883], [2.523, 1.25, 16.069], [0.005, 3.768, 16.076], [3.782, 5.023, 17.238], [1.266, 2.505, 17.238], [3.78, 2.505, 17.24], [1.265, 5.023, 17.24], [0.007, 1.247, 18.4], [2.525, 3.765, 18.408], [1.262, 5.026, 19.593], [3.789, 2.497, 19.593], [1.261, 2.497, 19.596], [3.788, 5.026, 19.595]]}, "structure_relaxed_in_r2scan": {"lattice_angstrom": [[5.035, 0.0, 0.0], [0.0, 5.035, 0.0], [-0.003, -1.259, 33.467]], "species": ["Sc", "Sc", "H", "H", "H", "H", "Sc", "Sc", "C", "C", "C", "C", "C", "C", "C", "C", "C", "C", "C", "C", "C", "C", "C", "C", "C", "C", "C", "C", "C", "C", "C", "C", "C", "C", "C", "C", "C", "C", "C", "C", "C", "C", "C", "C", "C", "C", "C", "C", "C", "C", "C", "C", "C", "C", "C", "C", "C", "C", "C", "C", "C", "C", "C", "C", "C", "C", "C", "C", "C", "C", "C", "C", "C", "C", "C", "C", "C", "C", "C", "C", "C", "C", "C", "C", "C", "C", "C", "C", "C", "C", "C", "C", "C", "C", "C", "C", "Sc", "Sc", "H", "H", "H", "H", "Sc", "Sc", "H", "H", "H", "H", "Sc", "Sc", "H", "H", "H", "H", "Sc", "Sc", "H", "H", "H", "H"], "cartesian_positions_angstrom": [[2.519, 2.518, -12.875], [0.001, 5.035, -12.872], [3.817, 1.282, -11.693], [1.22, 1.282, -11.693], [1.22, 3.754, -11.692], [3.817, 3.753, -11.692], [2.52, 0.001, -10.51], [0.002, 2.518, -10.186], [1.644, 3.77, -8.863], [3.399, 1.265, -8.862], [3.399, 3.771, -8.864], [1.644, 1.266, -8.862], [1.356, 2.519, -8.022], [3.686, 2.52, -8.023], [1.342, 5.035, -8.026], [3.701, 5.034, -8.027], [5.039, 5.041, -7.208], [5.039, 2.514, -7.193], [2.522, -0.001, -7.042], [2.522, 2.518, -7.029], [5.041, 1.256, -6.275], [0.001, 3.78, -6.287], [2.52, 1.259, -6.182], [2.521, 3.775, -6.182], [1.252, 1.258, -5.335], [3.795, 3.776, -5.342], [3.791, 1.259, -5.339], [1.246, 3.776, -5.344], [3.787, 2.518, -4.45], [1.248, 2.521, -4.45], [3.791, -0.001, -4.453], [1.244, -0.004, -4.452], [2.518, 2.518, -3.561], [2.518, 0.0, -3.561], [0.0, 2.518, -3.561], [0.0, 0.0, -3.561], [2.518, 3.777, -2.67], [2.518, 1.259, -2.67], [0.0, 3.777, -2.67], [0.0, 1.259, -2.67], [3.777, 1.259, -1.78], [3.777, 3.777, -1.78], [1.259, 1.259, -1.78], [1.259, 3.777, -1.78], [3.777, 2.518, -0.89], [3.777, 5.036, -0.89], [1.259, 2.518, -0.89], [1.259, 5.036, -0.89], [0.0, 0.0, 0.0], [0.0, 2.518, 0.0], [2.518, 0.0, 0.0], [2.518, 2.518, 0.0], [0.0, 1.259, 0.89], [0.0, 3.777, 0.89], [2.518, 1.259, 0.89], [2.518, 3.777, 0.89], [1.259, 3.777, 1.78], [1.259, 1.259, 1.78], [3.777, 3.777, 1.78], [3.777, 1.259, 1.78], [1.259, 0.0, 2.67], [1.259, 2.518, 2.67], [3.777, 0.0, 2.67], [3.777, 2.518, 2.67], [2.518, 2.518, 3.561], [2.518, 0.0, 3.561], [5.036, 2.518, 3.561], [5.036, 0.0, 3.561], [5.032, 3.777, 4.449], [-0.002, 1.259, 4.446], [2.521, 1.259, 4.459], [2.52, 3.777, 4.459], [1.244, 3.781, 5.342], [1.244, 1.263, 5.341], [3.79, 3.781, 5.35], [3.793, 1.262, 5.347], [3.788, 2.519, 6.236], [1.244, 5.042, 6.232], [1.246, 2.52, 6.23], [3.791, 0.007, 6.238], [2.516, 2.514, 7.078], [2.516, 0.002, 7.077], [5.037, 2.515, 7.174], [5.038, 5.036, 7.18], [2.519, 1.258, 7.938], [2.514, 3.776, 7.92], [5.033, 3.773, 8.088], [5.031, 1.261, 8.105], [1.339, 1.256, 8.918], [3.694, 1.259, 8.924], [3.68, 3.776, 8.915], [1.349, 3.775, 8.916], [1.639, 5.027, 9.756], [3.393, 2.526, 9.758], [1.637, 2.522, 9.756], [3.394, 5.028, 9.758], [-0.002, 3.776, 11.08], [2.515, 1.258, 11.404], [3.814, 5.012, 12.59], [1.217, 5.012, 12.591], [1.218, 2.539, 12.591], [3.812, 2.54, 12.591], [-0.002, 1.258, 13.772], [2.516, 3.776, 13.776], [1.246, 5.021, 14.888], [3.785, 2.531, 14.888], [1.246, 2.531, 14.888], [3.785, 5.021, 14.888], [2.516, 1.258, 16.049], [-0.002, 3.776, 16.079], [3.768, 5.035, 17.185], [1.263, 2.517, 17.185], [3.768, 2.517, 17.185], [1.263, 5.035, 17.185], [-0.002, 1.258, 18.291], [2.516, 3.776, 18.321], [1.246, 5.049, 19.481], [3.785, 2.503, 19.481], [1.246, 2.503, 19.481], [3.785, 5.049, 19.481]]}}, {"contact_face": "(110)", "contact_strains_percent": [5.7, -0.3], "area_angstrom2": 50.7, "formula": "C144H45Sc22", "electron_barrier_eV": 3.54, "hole_barrier_eV": 1.76, "interface_energy_J_per_m2": 2.96, "rough_electron_barriers_at_the_semiconductors_upper_and_lower_faces_from_the_field_in_its_middle_eV": [3.71, 3.37], "k_mesh": [6, 4, 1], "largest_force_eV_per_angstrom": 0.314, "relaxation_settled": true, "thickest_mixed_layer_angstrom": 0.0, "contact_atoms": 67, "contact_atoms_over_3.6_angstrom_from_the_semiconductors": 36, "structure_from_the_learned_potential": {"lattice_angstrom": [[5.035, 0.0, 0.0], [0.0, 10.071, 0.0], [-2.414, -2.04, 28.425]], "species": ["H", "H", "H", "H", "H", "H", "Sc", "Sc", "H", "H", "Sc", "Sc", "Sc", "H", "H", "H", "C", "C", "C", "C", "C", "C", "C", "C", "C", "C", "C", "C", "C", "C", "C", "C", "C", "C", "C", "C", "C", "C", "C", "C", "C", "C", "C", "C", "C", "C", "C", "C", "C", "C", "C", "C", "C", "C", "C", "C", "C", "C", "C", "C", "C", "C", "C", "C", "C", "C", "C", "C", "C", "C", "C", "C", "C", "C", "C", "C", "C", "C", "C", "C", "C", "C", "C", "C", "C", "C", "C", "C", "C", "C", "C", "C", "C", "C", "C", "C", "C", "C", "C", "C", "C", "C", "C", "C", "C", "C", "C", "C", "C", "C", "C", "C", "C", "C", "C", "C", "C", "C", "C", "C", "C", "C", "C", "C", "C", "C", "C", "C", "C", "C", "C", "C", "C", "C", "C", "C", "C", "C", "C", "C", "C", "C", "C", "C", "C", "C", "C", "C", "C", "C", "C", "C", "C", "C", "C", "C", "C", "C", "C", "C", "H", "H", "Sc", "Sc", "Sc", "Sc", "H", "H", "Sc", "H", "H", "H", "H", "H", "H", "H", "H", "H", "Sc", "Sc", "Sc", "H", "H", "H", "H", "H", "H", "Sc", "Sc", "Sc", "H", "H", "H", "H", "H", "H", "Sc", "Sc", "Sc", "H", "H", "H", "H", "H", "H", "Sc", "Sc", "Sc", "H", "H", "H"], "cartesian_positions_angstrom": [[0.092, 0.007, -9.842], [2.176, 9.948, -9.801], [0.04, 6.523, -9.806], [0.085, 3.31, -9.739], [2.392, 3.401, -9.713], [2.358, 6.64, -9.672], [0.938, 8.295, -9.682], [1.237, 4.975, -9.663], [3.954, 8.101, -9.591], [3.486, 1.779, -9.534], [1.37, 1.732, -9.358], [3.865, 6.437, -8.253], [3.776, 3.432, -8.214], [2.491, 7.823, -8.031], [4.992, 10.083, -7.979], [2.576, 10.048, -7.956], [2.124, 5.025, -7.168], [0.421, 5.019, -7.16], [2.061, 2.465, -7.095], [0.428, 7.594, -7.103], [0.453, 2.462, -7.102], [2.044, 7.609, -7.029], [0.44, 10.064, -7.001], [2.073, -0.001, -6.989], [0.109, 3.767, -6.28], [2.416, 3.774, -6.279], [0.096, 6.291, -6.284], [2.422, 6.287, -6.284], [0.1, 1.256, -6.223], [0.095, 8.807, -6.22], [2.421, 1.259, -6.214], [2.411, 8.825, -6.186], [3.778, 3.767, -5.443], [3.779, 1.253, -5.413], [3.778, 6.296, -5.44], [3.777, 8.81, -5.417], [1.263, 3.777, -5.282], [1.254, 6.292, -5.292], [1.258, 1.256, -5.233], [1.25, 8.816, -5.22], [3.776, 5.031, -4.514], [3.777, 2.514, -4.502], [3.779, 7.556, -4.497], [3.778, -0.008, -4.49], [1.262, 5.037, -4.424], [1.259, 2.517, -4.408], [1.257, 7.546, -4.406], [1.256, 10.074, -4.385], [2.518, 7.553, -3.561], [2.518, 0.0, -3.561], [2.518, 2.518, -3.561], [2.518, 5.036, -3.561], [0.0, 7.553, -3.561], [0.0, 0.0, -3.561], [0.0, 2.518, -3.561], [5.036, 5.036, -3.561], [2.518, 8.812, -2.67], [2.518, 1.259, -2.67], [2.518, 3.777, -2.67], [2.518, 6.294, -2.67], [0.0, 8.812, -2.67], [0.0, 1.259, -2.67], [5.036, 3.777, -2.67], [5.036, 6.294, -2.67], [3.777, 6.294, -1.78], [3.777, 8.812, -1.78], [3.777, 1.259, -1.78], [3.777, 3.777, -1.78], [1.259, 6.294, -1.78], [1.259, 8.812, -1.78], [1.259, 1.259, -1.78], [1.259, 3.777, -1.78], [3.777, 7.553, -0.89], [3.777, 10.071, -0.89], [3.777, 2.518, -0.89], [3.777, 5.036, -0.89], [1.259, 7.553, -0.89], [1.259, 10.071, -0.89], [1.259, 2.518, -0.89], [1.259, 5.036, -0.89], [0.0, 5.036, 0.0], [0.0, 7.553, 0.0], [0.0, 0.0, 0.0], [0.0, 2.518, 0.0], [2.518, 5.036, 0.0], [2.518, 7.553, 0.0], [2.518, 0.0, 0.0], [2.518, 2.518, 0.0], [0.0, 6.294, 0.89], [0.0, 8.812, 0.89], [0.0, 1.259, 0.89], [5.036, 3.777, 0.89], [2.518, 6.294, 0.89], [2.518, 8.812, 0.89], [2.518, 1.259, 0.89], [2.518, 3.777, 0.89], [1.259, 3.777, 1.78], [1.259, 6.294, 1.78], [1.259, 8.812, 1.78], [1.259, 1.259, 1.78], [3.777, 3.777, 1.78], [3.777, 6.294, 1.78], [3.777, 8.812, 1.78], [3.777, 1.259, 1.78], [1.259, 5.036, 2.67], [1.259, 7.553, 2.67], [1.259, 0.0, 2.67], [1.259, 2.518, 2.67], [3.777, 5.036, 2.67], [3.777, 7.553, 2.67], [3.777, 0.0, 2.67], [3.777, 2.518, 2.67], [2.518, 2.518, 3.561], [2.518, 5.036, 3.561], [2.518, 7.553, 3.561], [2.518, 0.0, 3.561], [5.036, 2.518, 3.561], [5.036, 5.036, 3.561], [5.036, 7.553, 3.561], [0.0, 0.0, 3.561], [2.532, 6.295, 4.435], [5.025, 6.294, 4.435], [2.524, 3.769, 4.45], [5.023, 8.817, 4.452], [5.03, 3.771, 4.444], [2.529, 1.26, 4.456], [2.528, 8.817, 4.448], [5.025, 1.259, 4.459], [1.26, 6.296, 5.263], [1.256, 3.776, 5.294], [1.26, 8.822, 5.292], [1.262, 1.257, 5.309], [3.777, 6.28, 5.376], [3.781, 3.777, 5.387], [3.773, 8.821, 5.398], [3.775, 1.274, 5.411], [1.257, 7.554, 6.108], [1.258, 5.042, 6.112], [1.259, 2.518, 6.164], [1.254, 0.003, 6.171], [3.775, 7.547, 6.291], [3.784, 5.03, 6.308], [3.772, 2.532, 6.342], [3.778, 10.081, 6.333], [0.103, 5.04, 7.103], [2.417, 7.561, 7.093], [0.095, 7.547, 7.094], [2.421, 5.045, 7.099], [2.404, 2.526, 7.168], [2.41, 0.007, 7.164], [0.106, -0.002, 7.169], [0.109, 2.521, 7.165], [0.436, 6.295, 7.884], [2.07, 6.306, 7.874], [2.062, 8.77, 7.979], [0.447, 8.754, 7.978], [0.455, 3.826, 7.979], [2.07, 3.839, 7.985], [2.103, 1.265, 8.041], [0.402, 1.259, 8.042], [4.966, 6.304, 8.85], [2.574, 6.295, 8.84], [3.789, 9.775, 9.077], [3.766, 2.818, 9.074], [1.416, 8.066, 10.25], [1.098, 4.532, 10.247], [4.007, 4.453, 10.393], [3.547, 8.134, 10.405], [1.26, 1.262, 10.477], [0.116, 9.68, 10.579], [2.4, 2.913, 10.574], [2.429, 9.76, 10.582], [0.087, 2.832, 10.579], [0.233, 6.36, 10.662], [2.272, 6.243, 10.675], [2.511, 4.609, 12.129], [2.447, 7.996, 12.154], [2.517, 1.269, 12.17], [3.777, 6.308, 11.966], [3.784, 9.631, 12.145], [3.774, 2.974, 12.133], [5.04, 1.255, 12.172], [5.102, 4.612, 12.139], [5.048, 7.996, 12.144], [5.039, 6.304, 13.723], [5.042, 9.653, 13.801], [5.05, 2.949, 13.776], [1.248, 7.986, 13.818], [1.262, 1.267, 13.819], [1.274, 4.624, 13.791], [2.513, 2.947, 13.778], [2.517, 6.313, 13.727], [2.508, 9.649, 13.8], [2.506, 7.977, 15.495], [2.542, 1.269, 15.468], [2.53, 4.631, 15.442], [3.767, 9.664, 15.461], [3.792, 2.951, 15.433], [3.781, 6.3, 15.402], [5.036, 4.637, 15.438], [5.029, 7.977, 15.509], [5.04, 1.262, 15.478], [4.972, 9.682, 17.127], [5.06, 2.954, 17.074], [4.963, 6.274, 17.122], [1.302, 1.25, 17.126], [1.253, 4.631, 17.099], [1.238, 8.027, 17.245], [2.532, 6.316, 17.038], [2.514, 9.668, 17.098], [2.553, 2.93, 17.077]]}, "structure_relaxed_in_r2scan": {"lattice_angstrom": [[5.035, 0.0, 0.0], [0.0, 10.071, 0.0], [-2.44, -2.028, 28.428]], "species": ["H", "H", "H", "H", "H", "H", "Sc", "Sc", "H", "H", "Sc", "Sc", "Sc", "H", "H", "H", "C", "C", "C", "C", "C", "C", "C", "C", "C", "C", "C", "C", "C", "C", "C", "C", "C", "C", "C", "C", "C", "C", "C", "C", "C", "C", "C", "C", "C", "C", "C", "C", "C", "C", "C", "C", "C", "C", "C", "C", "C", "C", "C", "C", "C", "C", "C", "C", "C", "C", "C", "C", "C", "C", "C", "C", "C", "C", "C", "C", "C", "C", "C", "C", "C", "C", "C", "C", "C", "C", "C", "C", "C", "C", "C", "C", "C", "C", "C", "C", "C", "C", "C", "C", "C", "C", "C", "C", "C", "C", "C", "C", "C", "C", "C", "C", "C", "C", "C", "C", "C", "C", "C", "C", "C", "C", "C", "C", "C", "C", "C", "C", "C", "C", "C", "C", "C", "C", "C", "C", "C", "C", "C", "C", "C", "C", "C", "C", "C", "C", "C", "C", "C", "C", "C", "C", "C", "C", "C", "C", "C", "C", "C", "C", "H", "H", "Sc", "Sc", "Sc", "Sc", "H", "H", "Sc", "H", "H", "H", "H", "H", "H", "H", "H", "H", "Sc", "Sc", "Sc", "H", "H", "H", "H", "H", "H", "Sc", "Sc", "Sc", "H", "H", "H", "H", "H", "H", "Sc", "Sc", "Sc", "H", "H", "H", "H", "H", "H", "Sc", "Sc", "Sc", "H", "H", "H"], "cartesian_positions_angstrom": [[0.111, 0.01, -9.855], [2.221, 9.956, -9.82], [0.068, 6.535, -9.83], [0.078, 3.336, -9.752], [2.403, 3.411, -9.74], [2.392, 6.648, -9.692], [0.988, 8.306, -9.806], [1.242, 4.994, -9.718], [3.958, 8.151, -9.594], [3.497, 1.738, -9.525], [1.365, 1.715, -9.473], [3.898, 6.443, -8.306], [3.768, 3.407, -8.251], [2.464, 7.783, -8.034], [5.016, 10.066, -8.0], [2.549, 10.04, -7.987], [2.121, 5.035, -7.158], [0.423, 5.03, -7.156], [2.062, 2.472, -7.108], [0.439, 7.59, -7.1], [0.45, 2.47, -7.106], [2.05, 7.603, -7.021], [0.442, 10.072, -7.009], [2.074, -0.011, -7.004], [0.108, 3.77, -6.274], [2.418, 3.775, -6.272], [0.11, 6.292, -6.265], [2.431, 6.289, -6.267], [0.092, 1.258, -6.231], [0.09, 8.814, -6.234], [2.42, 1.253, -6.234], [2.422, 8.822, -6.194], [3.778, 3.78, -5.438], [3.774, 1.264, -5.43], [3.788, 6.297, -5.433], [3.781, 8.816, -5.416], [1.262, 3.774, -5.279], [1.264, 6.29, -5.271], [1.257, 1.26, -5.244], [1.25, 8.815, -5.232], [3.778, 5.038, -4.506], [3.778, 2.519, -4.504], [3.776, 7.557, -4.498], [3.777, 0.007, -4.495], [1.261, 5.03, -4.419], [1.258, 2.517, -4.41], [1.258, 7.553, -4.405], [1.256, 10.074, -4.393], [2.518, 7.553, -3.561], [2.518, 0.0, -3.561], [2.518, 2.518, -3.561], [2.518, 5.036, -3.561], [0.0, 7.553, -3.561], [0.0, 0.0, -3.561], [0.0, 2.518, -3.561], [5.036, 5.036, -3.561], [2.518, 8.812, -2.67], [2.518, 1.259, -2.67], [2.518, 3.777, -2.67], [2.518, 6.294, -2.67], [0.0, 8.812, -2.67], [0.0, 1.259, -2.67], [5.036, 3.777, -2.67], [5.036, 6.294, -2.67], [3.777, 6.294, -1.78], [3.777, 8.812, -1.78], [3.777, 1.259, -1.78], [3.777, 3.777, -1.78], [1.259, 6.294, -1.78], [1.259, 8.812, -1.78], [1.259, 1.259, -1.78], [1.259, 3.777, -1.78], [3.777, 7.553, -0.89], [3.777, 10.071, -0.89], [3.777, 2.518, -0.89], [3.777, 5.036, -0.89], [1.259, 7.553, -0.89], [1.259, 10.071, -0.89], [1.259, 2.518, -0.89], [1.259, 5.036, -0.89], [0.0, 5.036, 0.0], [0.0, 7.553, 0.0], [0.0, 0.0, 0.0], [0.0, 2.518, 0.0], [2.518, 5.036, 0.0], [2.518, 7.553, 0.0], [2.518, 0.0, 0.0], [2.518, 2.518, 0.0], [0.0, 6.294, 0.89], [0.0, 8.812, 0.89], [0.0, 1.259, 0.89], [5.036, 3.777, 0.89], [2.518, 6.294, 0.89], [2.518, 8.812, 0.89], [2.518, 1.259, 0.89], [2.518, 3.777, 0.89], [1.259, 3.777, 1.78], [1.259, 6.294, 1.78], [1.259, 8.812, 1.78], [1.259, 1.259, 1.78], [3.777, 3.777, 1.78], [3.777, 6.294, 1.78], [3.777, 8.812, 1.78], [3.777, 1.259, 1.78], [1.259, 5.036, 2.67], [1.259, 7.553, 2.67], [1.259, 0.0, 2.67], [1.259, 2.518, 2.67], [3.777, 5.036, 2.67], [3.777, 7.553, 2.67], [3.777, 0.0, 2.67], [3.777, 2.518, 2.67], [2.518, 2.518, 3.561], [2.518, 5.036, 3.561], [2.518, 7.553, 3.561], [2.518, 0.0, 3.561], [5.036, 2.518, 3.561], [5.036, 5.036, 3.561], [5.036, 7.553, 3.561], [0.0, 0.0, 3.561], [2.526, 6.294, 4.445], [5.027, 6.294, 4.443], [2.523, 3.773, 4.45], [5.025, 8.815, 4.45], [5.031, 3.774, 4.449], [2.522, 1.259, 4.455], [2.528, 8.815, 4.452], [5.032, 1.258, 4.456], [1.258, 6.295, 5.274], [1.259, 3.778, 5.293], [1.258, 8.813, 5.289], [1.259, 1.259, 5.311], [3.778, 6.296, 5.383], [3.777, 3.768, 5.384], [3.777, 8.818, 5.393], [3.776, 1.258, 5.392], [1.259, 7.555, 6.123], [1.257, 5.037, 6.125], [1.26, 2.521, 6.158], [1.259, -0.004, 6.159], [3.778, 7.557, 6.31], [3.776, 5.028, 6.301], [3.779, 2.514, 6.323], [3.774, 10.076, 6.326], [0.089, 5.035, 7.108], [2.425, 7.556, 7.109], [0.094, 7.558, 7.111], [2.426, 5.034, 7.108], [2.414, 2.523, 7.151], [2.41, -0.003, 7.158], [0.105, -0.005, 7.152], [0.108, 2.519, 7.155], [0.439, 6.294, 7.886], [2.079, 6.294, 7.886], [2.066, 8.769, 7.988], [0.452, 8.769, 7.99], [0.452, 3.819, 7.982], [2.066, 3.822, 7.983], [2.107, 1.261, 8.034], [0.41, 1.257, 8.034], [4.992, 6.304, 8.866], [2.56, 6.286, 8.867], [3.788, 9.762, 9.11], [3.765, 2.83, 9.101], [1.412, 8.065, 10.311], [1.099, 4.55, 10.273], [3.995, 4.524, 10.364], [3.559, 8.059, 10.39], [1.261, 1.262, 10.503], [0.102, 9.689, 10.592], [2.41, 2.917, 10.583], [2.438, 9.76, 10.599], [0.09, 2.844, 10.589], [0.237, 6.354, 10.667], [2.272, 6.257, 10.671], [2.511, 4.619, 12.121], [2.457, 7.995, 12.163], [2.506, 1.282, 12.193], [3.774, 6.321, 11.952], [3.785, 9.676, 12.174], [3.773, 2.945, 12.147], [5.051, 1.27, 12.193], [5.094, 4.621, 12.132], [5.055, 7.998, 12.145], [5.053, 6.312, 13.706], [5.043, 9.669, 13.812], [5.06, 2.961, 13.772], [1.249, 8.019, 13.804], [1.261, 1.27, 13.826], [1.272, 4.612, 13.766], [2.508, 2.957, 13.776], [2.504, 6.32, 13.706], [2.508, 9.663, 13.81], [2.519, 7.998, 15.481], [2.548, 1.285, 15.462], [2.526, 4.641, 15.401], [3.77, 9.685, 15.463], [3.788, 2.967, 15.42], [3.779, 6.305, 15.376], [5.039, 4.647, 15.401], [5.019, 7.995, 15.485], [5.028, 1.278, 15.472], [4.98, 9.701, 17.11], [5.046, 2.962, 17.043], [4.98, 6.309, 17.058], [1.296, 1.298, 17.091], [1.256, 4.619, 17.052], [1.244, 8.04, 17.199], [2.508, 6.333, 16.97], [2.541, 9.696, 17.118], [2.559, 2.943, 17.048]]}}, {"contact_face": "(100)", "contact_strains_percent": [0.3, 0.3], "area_angstrom2": 57.1, "formula": "C169H52Sc30", "electron_barrier_eV": 4.12, "hole_barrier_eV": 1.18, "interface_energy_J_per_m2": 3.57, "k_mesh": [4, 4, 1], "largest_force_eV_per_angstrom": 0.177, "relaxation_settled": true, "thickest_mixed_layer_angstrom": 0.0, "contact_atoms": 82, "contact_atoms_over_3.6_angstrom_from_the_semiconductors": 50, "structure_from_the_learned_potential": {"lattice_angstrom": [[7.553, 0.0, 0.0], [0.0, 7.553, 0.0], [-1.481, 3.045, 31.005]], "species": ["Sc", "Sc", "Sc", "Sc", "Sc", "H", "H", "H", "H", "H", "H", "H", "H", "H", "H", "Sc", "Sc", "Sc", "Sc", "Sc", "H", "C", "C", "C", "C", "C", "C", "C", "C", "C", "C", "C", "C", "C", "C", "C", "C", "C", "C", "C", "C", "C", "C", "C", "C", "C", "C", "C", "C", "C", "C", "C", "C", "C", "C", "C", "C", "C", "C", "C", "C", "C", "C", "C", "C", "C", "C", "C", "C", "C", "C", "C", "C", "C", "C", "C", "C", "C", "C", "C", "C", "C", "C", "C", "C", "C", "C", "C", "C", "C", "C", "C", "C", "C", "C", "C", "C", "C", "C", "C", "C", "C", "C", "C", "C", "C", "C", "C", "C", "C", "C", "C", "C", "C", "C", "C", "C", "C", "C", "C", "C", "C", "C", "C", "C", "C", "C", "C", "C", "C", "C", "C", "C", "C", "C", "C", "C", "C", "C", "C", "C", "C", "C", "C", "C", "C", "C", "C", "C", "C", "C", "C", "C", "C", "C", "C", "C", "C", "C", "C", "C", "C", "C", "C", "C", "C", "C", "C", "C", "C", "C", "C", "C", "C", "C", "C", "C", "C", "C", "C", "C", "C", "C", "C", "C", "C", "C", "C", "C", "C", "H", "Sc", "Sc", "Sc", "Sc", "Sc", "H", "H", "H", "H", "H", "H", "H", "H", "H", "H", "Sc", "Sc", "Sc", "Sc", "Sc", "H", "H", "H", "H", "H", "H", "H", "H", "H", "H", "Sc", "Sc", "Sc", "Sc", "Sc", "H", "H", "H", "H", "H", "H", "H", "H", "H", "H", "Sc", "Sc", "Sc", "Sc", "Sc", "H", "H", "H", "H", "H", "H", "H", "H", "H", "H"], "cartesian_positions_angstrom": [[0.005, 1.23, -11.961], [4.544, 7.223, -11.947], [3.007, 2.801, -11.934], [6.026, 4.26, -11.923], [1.556, 5.739, -11.906], [3.771, 1.233, -10.92], [6.668, 2.678, -10.797], [6.082, 0.383, -10.785], [1.429, 2.098, -10.759], [0.873, 7.296, -10.757], [0.02, 4.994, -10.734], [2.316, 4.251, -10.65], [5.304, 5.795, -10.643], [4.544, 3.513, -10.62], [3.042, 6.464, -10.565], [2.34, 0.681, -9.634], [5.207, 1.781, -9.627], [6.994, 6.591, -9.484], [0.311, 3.43, -9.335], [3.976, 4.932, -9.182], [1.382, 5.967, -8.649], [6.218, 5.04, -8.122], [1.326, 5.001, -8.097], [3.787, 0.417, -7.955], [3.76, 2.145, -7.955], [6.275, 0.463, -7.931], [1.275, 2.047, -7.925], [6.341, 2.112, -7.884], [1.206, 0.427, -7.887], [7.539, 5.026, -7.233], [2.506, 5.026, -7.187], [5.1, 5.027, -7.169], [2.524, 2.418, -7.113], [2.513, 0.084, -7.124], [5.022, 0.108, -7.116], [7.532, 0.1, -7.098], [5.039, 2.439, -7.112], [0.013, 2.421, -7.087], [2.529, 3.768, -6.308], [2.533, 6.297, -6.309], [5.02, 6.306, -6.3], [5.031, 3.77, -6.296], [7.544, 6.317, -6.29], [0.004, 3.761, -6.278], [5.028, 1.266, -6.129], [2.524, 1.254, -6.128], [7.552, 1.26, -6.103], [1.255, 6.299, -5.384], [6.293, 6.302, -5.384], [1.266, 3.771, -5.377], [3.772, 6.306, -5.378], [6.298, 3.769, -5.372], [3.778, 3.772, -5.379], [1.261, 1.26, -5.277], [3.777, 1.255, -5.284], [6.289, 1.264, -5.274], [1.26, 5.036, -4.478], [3.775, 5.039, -4.478], [6.293, 5.037, -4.475], [1.261, 7.545, -4.442], [3.776, 7.543, -4.438], [6.288, 7.545, -4.443], [3.777, 2.525, -4.442], [6.291, 2.528, -4.436], [1.265, 2.529, -4.437], [0.0, 0.0, -3.561], [0.0, 2.518, -3.561], [0.0, 5.036, -3.561], [2.518, 0.0, -3.561], [2.518, 2.518, -3.561], [2.518, 5.036, -3.561], [5.036, 0.0, -3.561], [5.036, 2.518, -3.561], [5.036, 5.036, -3.561], [0.0, 1.259, -2.67], [0.0, 3.777, -2.67], [0.0, 6.294, -2.67], [2.518, 1.259, -2.67], [2.518, 3.777, -2.67], [2.518, 6.294, -2.67], [5.036, 1.259, -2.67], [5.036, 3.777, -2.67], [5.036, 6.294, -2.67], [1.259, 6.294, -1.78], [1.259, 1.259, -1.78], [1.259, 3.777, -1.78], [3.777, 6.294, -1.78], [3.777, 1.259, -1.78], [3.777, 3.777, -1.78], [6.294, 6.294, -1.78], [6.294, 1.259, -1.78], [6.294, 3.777, -1.78], [1.259, 7.553, -0.89], [1.259, 2.518, -0.89], [1.259, 5.036, -0.89], [3.777, 7.553, -0.89], [3.777, 2.518, -0.89], [3.777, 5.036, -0.89], [6.294, 7.553, -0.89], [6.294, 2.518, -0.89], [6.294, 5.036, -0.89], [2.518, 5.036, 0.0], [2.518, 0.0, 0.0], [2.518, 2.518, 0.0], [5.036, 5.036, 0.0], [5.036, 0.0, 0.0], [5.036, 2.518, 0.0], [7.553, 5.036, 0.0], [7.553, 0.0, 0.0], [7.553, 2.518, 0.0], [2.518, 6.294, 0.89], [2.518, 1.259, 0.89], [2.518, 3.777, 0.89], [5.036, 6.294, 0.89], [5.036, 1.259, 0.89], [5.036, 3.777, 0.89], [7.553, 6.294, 0.89], [7.553, 1.259, 0.89], [7.553, 3.777, 0.89], [3.777, 3.777, 1.78], [3.777, 6.294, 1.78], [3.777, 1.259, 1.78], [6.294, 3.777, 1.78], [6.294, 6.294, 1.78], [6.294, 1.259, 1.78], [1.259, 3.777, 1.78], [1.259, 6.294, 1.78], [1.259, 1.259, 1.78], [3.777, 5.036, 2.67], [3.777, 7.553, 2.67], [3.777, 2.518, 2.67], [6.294, 5.036, 2.67], [6.294, 7.553, 2.67], [6.294, 2.518, 2.67], [1.259, 5.036, 2.67], [1.259, 7.553, 2.67], [1.259, 2.518, 2.67], [5.036, 2.518, 3.561], [5.036, 5.036, 3.561], [5.036, 0.0, 3.561], [7.553, 2.518, 3.561], [7.553, 5.036, 3.561], [7.553, 0.0, 3.561], [2.518, 2.518, 3.561], [2.518, 5.036, 3.561], [2.518, 0.0, 3.561], [2.508, 3.775, 4.433], [5.044, 3.774, 4.439], [2.508, 1.256, 4.441], [2.518, 6.297, 4.436], [5.041, 6.298, 4.44], [5.048, 1.261, 4.439], [0.0, 3.778, 4.472], [-0.002, 6.297, 4.479], [7.553, 1.258, 4.478], [3.78, 6.303, 5.276], [3.773, 3.768, 5.272], [3.779, 1.262, 5.276], [1.264, 1.257, 5.38], [1.266, 3.782, 5.37], [6.288, 3.782, 5.377], [6.288, 6.294, 5.383], [1.267, 6.301, 5.367], [6.288, 1.263, 5.379], [3.78, 5.035, 6.094], [3.771, 2.512, 6.123], [3.78, 0.015, 6.119], [1.278, 5.043, 6.278], [6.277, 5.026, 6.291], [1.269, 2.513, 6.287], [6.281, 2.514, 6.295], [1.27, 0.007, 6.311], [6.297, 0.023, 6.304], [2.618, 5.045, 7.079], [4.937, 5.02, 7.091], [2.595, 2.524, 7.106], [4.932, 2.51, 7.109], [4.952, 0.0, 7.114], [2.621, 0.01, 7.114], [0.01, 2.575, 7.16], [0.009, 7.544, 7.187], [0.012, 5.019, 7.232], [4.614, 6.244, 7.884], [2.924, 3.822, 7.883], [2.989, 6.307, 7.92], [4.573, 3.76, 7.929], [2.898, 1.247, 7.951], [4.627, 1.276, 7.957], [0.031, 6.36, 8.092], [7.54, 3.699, 8.109], [6.623, 6.423, 8.657], [0.096, 1.461, 9.181], [1.611, 5.355, 9.337], [5.998, 4.474, 9.481], [4.361, 7.377, 9.628], [3.25, 2.685, 9.621], [6.123, 0.524, 10.561], [1.519, 2.024, 10.615], [6.791, 2.784, 10.634], [0.789, 7.343, 10.636], [0.04, 5.055, 10.729], [5.297, 5.909, 10.747], [2.943, 6.463, 10.755], [4.647, 3.562, 10.778], [2.356, 4.15, 10.79], [3.802, 1.254, 10.912], [6.855, 6.586, 11.9], [0.778, 3.505, 11.916], [2.239, 0.485, 11.929], [5.369, 2.022, 11.939], [3.811, 5.038, 11.955], [3.046, 6.547, 13.112], [6.843, 2.778, 13.107], [0.034, 5.041, 13.093], [3.808, 1.256, 13.13], [4.572, 3.519, 13.116], [0.777, 7.291, 13.108], [1.541, 2.011, 13.095], [5.335, 5.798, 13.103], [6.081, 0.502, 13.091], [2.29, 4.276, 13.11], [0.035, 1.259, 14.306], [4.565, 7.3, 14.313], [1.543, 5.786, 14.312], [6.081, 4.282, 14.31], [3.057, 2.765, 14.315], [0.788, 7.299, 15.499], [4.568, 3.52, 15.5], [5.322, 5.788, 15.496], [1.544, 2.01, 15.502], [2.299, 4.275, 15.499], [6.078, 0.5, 15.5], [6.834, 2.765, 15.5], [3.054, 6.544, 15.503], [3.812, 1.254, 15.502], [0.034, 5.035, 15.496], [5.327, 2.006, 16.69], [2.301, 0.5, 16.695], [6.828, 6.545, 16.688], [3.811, 5.03, 16.684], [0.79, 3.522, 16.688], [6.084, 0.496, 17.906], [2.298, 4.277, 17.868], [3.054, 6.542, 17.903], [6.84, 2.751, 17.896], [0.037, 5.039, 17.887], [3.821, 1.242, 17.893], [4.562, 3.511, 17.881], [0.778, 7.308, 17.892], [1.544, 2.004, 17.906], [5.318, 5.796, 17.89]]}, "structure_relaxed_in_r2scan": {"lattice_angstrom": [[7.553, 0.0, 0.0], [0.0, 7.553, 0.0], [-1.532, 3.04, 31.114]], "species": ["Sc", "Sc", "Sc", "Sc", "Sc", "H", "H", "H", "H", "H", "H", "H", "H", "H", "H", "Sc", "Sc", "Sc", "Sc", "Sc", "H", "C", "C", "C", "C", "C", "C", "C", "C", "C", "C", "C", "C", "C", "C", "C", "C", "C", "C", "C", "C", "C", "C", "C", "C", "C", "C", "C", "C", "C", "C", "C", "C", "C", "C", "C", "C", "C", "C", "C", "C", "C", "C", "C", "C", "C", "C", "C", "C", "C", "C", "C", "C", "C", "C", "C", "C", "C", "C", "C", "C", "C", "C", "C", "C", "C", "C", "C", "C", "C", "C", "C", "C", "C", "C", "C", "C", "C", "C", "C", "C", "C", "C", "C", "C", "C", "C", "C", "C", "C", "C", "C", "C", "C", "C", "C", "C", "C", "C", "C", "C", "C", "C", "C", "C", "C", "C", "C", "C", "C", "C", "C", "C", "C", "C", "C", "C", "C", "C", "C", "C", "C", "C", "C", "C", "C", "C", "C", "C", "C", "C", "C", "C", "C", "C", "C", "C", "C", "C", "C", "C", "C", "C", "C", "C", "C", "C", "C", "C", "C", "C", "C", "C", "C", "C", "C", "C", "C", "C", "C", "C", "C", "C", "C", "C", "C", "C", "C", "C", "C", "H", "Sc", "Sc", "Sc", "Sc", "Sc", "H", "H", "H", "H", "H", "H", "H", "H", "H", "H", "Sc", "Sc", "Sc", "Sc", "Sc", "H", "H", "H", "H", "H", "H", "H", "H", "H", "H", "Sc", "Sc", "Sc", "Sc", "Sc", "H", "H", "H", "H", "H", "H", "H", "H", "H", "H", "Sc", "Sc", "Sc", "Sc", "Sc", "H", "H", "H", "H", "H", "H", "H", "H", "H", "H"], "cartesian_positions_angstrom": [[0.031, 1.246, -12.042], [4.557, 7.263, -12.012], [3.041, 2.831, -12.0], [6.06, 4.295, -11.976], [1.586, 5.76, -11.943], [3.79, 1.262, -10.959], [6.695, 2.697, -10.826], [6.113, 0.407, -10.818], [1.43, 2.156, -10.816], [0.901, 7.354, -10.799], [0.064, 4.992, -10.773], [2.366, 4.273, -10.662], [5.34, 5.818, -10.681], [4.577, 3.53, -10.678], [3.071, 6.519, -10.588], [2.339, 0.763, -9.633], [5.227, 1.822, -9.637], [6.997, 6.625, -9.486], [0.311, 3.456, -9.324], [4.049, 4.956, -9.271], [1.363, 6.034, -8.564], [6.193, 5.067, -8.142], [1.332, 5.042, -8.088], [3.797, 0.42, -7.964], [3.77, 2.133, -7.953], [6.273, 0.463, -7.935], [1.28, 2.064, -7.928], [6.349, 2.109, -7.894], [1.209, 0.42, -7.905], [7.527, 5.017, -7.215], [2.472, 5.034, -7.141], [5.092, 5.029, -7.145], [2.527, 2.428, -7.118], [2.518, 0.091, -7.121], [5.03, 0.104, -7.122], [7.535, 0.098, -7.094], [5.047, 2.442, -7.11], [0.018, 2.411, -7.074], [2.523, 3.764, -6.299], [2.54, 6.309, -6.307], [5.026, 6.315, -6.305], [5.031, 3.765, -6.293], [7.542, 6.31, -6.295], [0.0, 3.753, -6.285], [5.032, 1.264, -6.13], [2.524, 1.261, -6.132], [7.553, 1.25, -6.1], [1.256, 6.302, -5.383], [6.291, 6.303, -5.376], [1.259, 3.772, -5.367], [3.778, 6.305, -5.379], [6.296, 3.768, -5.367], [3.777, 3.77, -5.376], [1.263, 1.253, -5.276], [3.777, 1.259, -5.283], [6.291, 1.261, -5.272], [1.26, 5.04, -4.478], [3.777, 5.037, -4.478], [6.293, 5.038, -4.477], [1.262, 7.543, -4.439], [3.778, 7.546, -4.441], [6.294, 7.545, -4.438], [3.775, 2.526, -4.443], [6.293, 2.526, -4.436], [1.258, 2.522, -4.438], [0.0, 0.0, -3.561], [0.0, 2.518, -3.561], [0.0, 5.036, -3.561], [2.518, 0.0, -3.561], [2.518, 2.518, -3.561], [2.518, 5.036, -3.561], [5.036, 0.0, -3.561], [5.036, 2.518, -3.561], [5.036, 5.036, -3.561], [0.0, 1.259, -2.67], [0.0, 3.777, -2.67], [0.0, 6.294, -2.67], [2.518, 1.259, -2.67], [2.518, 3.777, -2.67], [2.518, 6.294, -2.67], [5.036, 1.259, -2.67], [5.036, 3.777, -2.67], [5.036, 6.294, -2.67], [1.259, 6.294, -1.78], [1.259, 1.259, -1.78], [1.259, 3.777, -1.78], [3.777, 6.294, -1.78], [3.777, 1.259, -1.78], [3.777, 3.777, -1.78], [6.294, 6.294, -1.78], [6.294, 1.259, -1.78], [6.294, 3.777, -1.78], [1.259, 7.553, -0.89], [1.259, 2.518, -0.89], [1.259, 5.036, -0.89], [3.777, 7.553, -0.89], [3.777, 2.518, -0.89], [3.777, 5.036, -0.89], [6.294, 7.553, -0.89], [6.294, 2.518, -0.89], [6.294, 5.036, -0.89], [2.518, 5.036, 0.0], [2.518, 0.0, 0.0], [2.518, 2.518, 0.0], [5.036, 5.036, 0.0], [5.036, 0.0, 0.0], [5.036, 2.518, 0.0], [7.553, 5.036, 0.0], [7.553, 0.0, 0.0], [7.553, 2.518, 0.0], [2.518, 6.294, 0.89], [2.518, 1.259, 0.89], [2.518, 3.777, 0.89], [5.036, 6.294, 0.89], [5.036, 1.259, 0.89], [5.036, 3.777, 0.89], [7.553, 6.294, 0.89], [7.553, 1.259, 0.89], [7.553, 3.777, 0.89], [3.777, 3.777, 1.78], [3.777, 6.294, 1.78], [3.777, 1.259, 1.78], [6.294, 3.777, 1.78], [6.294, 6.294, 1.78], [6.294, 1.259, 1.78], [1.259, 3.777, 1.78], [1.259, 6.294, 1.78], [1.259, 1.259, 1.78], [3.777, 5.036, 2.67], [3.777, 7.553, 2.67], [3.777, 2.518, 2.67], [6.294, 5.036, 2.67], [6.294, 7.553, 2.67], [6.294, 2.518, 2.67], [1.259, 5.036, 2.67], [1.259, 7.553, 2.67], [1.259, 2.518, 2.67], [5.036, 2.518, 3.561], [5.036, 5.036, 3.561], [5.036, 0.0, 3.561], [7.553, 2.518, 3.561], [7.553, 5.036, 3.561], [7.553, 0.0, 3.561], [2.518, 2.518, 3.561], [2.518, 5.036, 3.561], [2.518, 0.0, 3.561], [2.51, 3.775, 4.434], [5.043, 3.776, 4.437], [2.509, 1.258, 4.442], [2.51, 6.295, 4.437], [5.042, 6.297, 4.438], [5.042, 1.26, 4.441], [-0.002, 3.775, 4.477], [-0.001, 6.296, 4.479], [7.552, 1.259, 4.478], [3.779, 6.296, 5.275], [3.774, 3.769, 5.273], [3.775, 1.258, 5.283], [1.266, 1.259, 5.377], [1.269, 3.778, 5.366], [6.285, 3.774, 5.376], [6.287, 6.29, 5.379], [1.266, 6.294, 5.37], [6.283, 1.259, 5.378], [3.783, 5.032, 6.099], [3.772, 2.511, 6.131], [3.772, 0.004, 6.131], [1.28, 5.034, 6.284], [6.276, 5.026, 6.294], [1.269, 2.514, 6.293], [6.273, 2.506, 6.303], [1.27, 0.005, 6.3], [6.278, 0.019, 6.306], [2.623, 5.052, 7.073], [4.935, 5.015, 7.093], [2.594, 2.527, 7.11], [4.932, 2.51, 7.123], [4.942, -0.0, 7.12], [2.606, 0.006, 7.118], [0.005, 2.571, 7.144], [-0.001, 7.506, 7.142], [0.017, 5.007, 7.215], [4.615, 6.243, 7.902], [2.924, 3.829, 7.894], [2.971, 6.313, 7.927], [4.571, 3.754, 7.934], [2.898, 1.25, 7.953], [4.612, 1.277, 7.964], [-0.007, 6.364, 8.088], [7.521, 3.671, 8.14], [6.553, 6.393, 8.563], [0.091, 1.515, 9.266], [1.58, 5.346, 9.326], [5.967, 4.465, 9.488], [4.276, 7.368, 9.632], [3.216, 2.704, 9.634], [6.078, 0.543, 10.584], [1.512, 2.049, 10.677], [6.777, 2.808, 10.674], [0.775, 7.384, 10.657], [0.047, 5.09, 10.769], [5.239, 5.928, 10.795], [2.888, 6.454, 10.813], [4.634, 3.582, 10.816], [2.344, 4.17, 10.824], [3.778, 1.266, 10.956], [6.836, 6.609, 11.936], [0.747, 3.532, 11.97], [2.212, 0.511, 11.998], [5.334, 2.026, 12.005], [3.798, 5.052, 12.04], [3.013, 6.568, 13.174], [6.821, 2.792, 13.162], [0.015, 5.068, 13.139], [3.784, 1.276, 13.173], [4.555, 3.533, 13.178], [0.75, 7.309, 13.166], [1.51, 2.041, 13.16], [5.32, 5.826, 13.162], [6.065, 0.517, 13.149], [2.258, 4.299, 13.167], [0.013, 1.282, 14.358], [4.54, 7.323, 14.348], [1.516, 5.804, 14.373], [6.054, 4.307, 14.346], [3.037, 2.784, 14.352], [0.763, 7.324, 15.554], [4.549, 3.543, 15.554], [5.296, 5.812, 15.551], [1.522, 2.036, 15.553], [2.276, 4.296, 15.556], [6.051, 0.524, 15.552], [6.814, 2.79, 15.553], [3.034, 6.562, 15.558], [3.79, 1.275, 15.556], [0.007, 5.053, 15.551], [5.307, 2.032, 16.754], [2.28, 0.522, 16.747], [6.803, 6.572, 16.738], [3.784, 5.049, 16.762], [0.768, 3.543, 16.759], [6.067, 0.518, 17.97], [2.275, 4.299, 17.936], [3.04, 6.576, 17.947], [6.825, 2.764, 17.945], [0.013, 5.073, 17.936], [3.791, 1.264, 17.943], [4.533, 3.526, 17.93], [0.756, 7.336, 17.942], [1.514, 2.02, 17.958], [5.299, 5.827, 17.942]]}}], "notes_on_the_results": {"notes": ["the search could add or remove atoms at the chemical potentials given, as if from a reservoir, and the interface energy includes what that gained; had the two crystals been their only source, with pure elements left over, the same cells would give 3.57 J/m², or less if those elements reacted in turn"]}, "run_times": ["structure search with the learned potential PET-MAD, 5 runs (120 to 251 atoms): 614 to 1,868 s each on 16 vCPUs (AMD EPYC, Intel Xeon).", "r²SCAN relaxation in our DFT code, 3 runs (120 to 251 atoms): 203 to 937 s each on 16 vCPUs (AMD EPYC, Intel Xeon).", "r²SCAN single point in our DFT code (120 atoms): 115 s on 16 vCPUs (AMD EPYC).", "r²SCAN single point in our DFT code, 2 runs (211 to 251 atoms): 150 to 466 s each on 16 vCPUs (Intel Xeon)."]}